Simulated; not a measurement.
{"formula": "CaPt5Ga2", "space_group": "Immm", "property": "orbital make-up of the electronic states", "method": {"name": "r²SCAN, with Löwdin's projections of the states", "program": "our DFT code", "known_error": "In our tests on 61 crystals, our DFT code and VASP agreed within 0.05 eV on a centre and 1 point on a share nine times in ten, but another choice of orbitals often changes a share by 10 to 60% of itself, and typically moves a centre by 0.1 eV, or by 0.3 for an early metal's d and 0.7 for a metal's p."}, "notes": ["Our DFT code projects the states on free atoms' orbitals, made orthogonal by Löwdin's method, and our own script averages over energy, so counts and shares are approximate.", "A shell's centre is the mean energy of the middle 80% of its filled states, over all its element's atoms, and its marks are the means around their 10% and 90% points. Its count includes its share of the bonds, so a formally empty shell has one too.", "Energies are from the Fermi level, and states are counted down to −12 eV, or −17 for Ga 4s and Ga 4p. A shell may have gaps between its marks, so its centre is a mean and needn't be a level. Weight in a distant band can pull a mark far out, and the centre too.", "Densities of states are of both spins, and are converged to about 5%, except beside narrow peaks and in dips. Those at the Fermi level are averaged over about 0.1 eV, so beside a steep edge they take in its tail.", "The rest of the states lies in shells that aren't named, such as most elements' outer s, or in no orbital, as between the atoms. Most metals' empty p shells aren't projected on, so their neighbours' counts and shares take in part of that weight.", "The empty d shell of Ca is projected on for the shares, and not for the counts.", "The d shell of Ca is wide enough to take in part of the neighbours' states, so its weight at the Fermi level can be too high.", "These states are calculated without spin–orbit coupling, which would split Pt 5d."], "structure": {"cell": {"a": 3.87, "b": 7.168, "c": 9.957}, "sites": [["Ca", "2a", 0, 0, 0], ["Pt", "2d", 0.5, 0, 0.5], ["Pt", "8l", 0, 0.1975, 0.3565], ["Ga", "4j", 0.5, 0, 0.252]], "relaxed_in": "r²SCAN", "starting_structure": "a calculated one from the Alexandria database"}, "values": {"filled_shells": {"Pt 5d": {"electrons_per_atom": 9.0, "centre_eV": -3.27, "lower_mark_eV": -5.5, "upper_mark_eV": -1.3}, "Ga 4s": {"electrons_per_atom": 1.3, "centre_eV": -7.23, "lower_mark_eV": -9.6, "upper_mark_eV": -1.4}, "Ga 4p": {"electrons_per_atom": 2.3, "centre_eV": -4.22, "lower_mark_eV": -6.9, "upper_mark_eV": -1.2}}, "states_at_the_fermi_level_per_eV_per_atom": 0.3, "mean_states_per_eV_per_atom_in_ranges_from_the_fermi_level": {"−1.5 to 0 eV": 0.62, "−0.3 to 0 eV": 0.29, "0 to 0.3 eV": 0.32, "0 to 1.5 eV": 0.37}, "shares_at_the_fermi_level_percent": {"Pt 5d": 58, "Ga 4p": 18, "Ca 3d": 6, "Ga 4s": 5, "the rest": 13}, "states_at_the_fermi_level_per_eV_per_atom_of_its_element": {"Ca 3d": 0.14, "Pt 5d": 0.28, "Ga 4s": 0.065, "Ga 4p": 0.21}}, "ground_state": {"method": "r²SCAN", "program": "our DFT code", "energy_above_hull_meV_per_atom": 37, "magnetic_order": "none"}, "notes_on_the_results": {"notes": ["Within 1.5 eV of the Fermi level the density of states, per eV and atom and averaged over about 0.1 eV, is highest (1.14) at the lower end of that range. Within 1.5 eV of the Fermi level it is lowest (0.29) at −0.15 eV."]}, "run_times": {"this_property": ["Our DFT code, r²SCAN single point with density of states, 2 runs (8 atoms, 10×10×10 k-mesh, 19×19×19 k-mesh for the density of states): 52 to 54 s each on 16 vCPUs (AMD EPYC).", "Of these, the runs added for the analysis of the shells (methods run: r²SCAN) used 14 vCPU-minutes.", "Of these, the runs added for the analysis of the Fermi level (methods run: r²SCAN) used 14 vCPU-minutes.", "A calculation may also rest on runs that weren't added for it."]}}